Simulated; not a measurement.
{"formula": "AgZnAl4", "space_group": "C2/m", "property": "Bader charges", "method": {"name": "r²SCAN, with Bader's analysis of the density", "program": "our DFT code", "known_error": "In our tests on over 100 crystals, our DFT code's and VASP's mean charges of an element differed by 0.01 e in the median, and by about 0.3 e at most, in perchlorates, where our DFT code's match a calculation with all the electrons."}, "notes": ["Sites are numbered by element in the order of the structure's list, and are given only where an element's atoms differ by 0.05 e or more.", "A Bader charge is not an oxidation state: in a salt it's usually smaller, and in an alloy it also counts how the atoms share the space.", "Our own script averages the atoms' charges, and gives any maximum of the density on a bond between two like atoms of a non-metal or metalloid to those atoms.", "Electrons between the atoms, as in an electride, count as an atom's unless the density has a maximum there."], "structure": {"cell": {"a": 14.451, "b": 2.862, "c": 4.898, "beta": 109.44}, "sites": [["Ag", "2a", 0, 0, 0], ["Zn", "2d", 0, 0.5, 0.5], ["Al", "4i", 0.1664, 0, 0.8331], ["Al", "4i", 0.3345, 0, 0.6628]], "relaxed_in": "r²SCAN", "starting_structure": "a calculated one from the Alexandria database"}, "values": {"mean_charges_e": {"Ag": -0.76, "Zn": -0.22, "Al": 0.25}, "charges_of_unlike_sites_e": {"Al1": 0.22, "Al2": 0.28}, "mean_basin_volumes_Å3": {"Ag": 19.9, "Zn": 15.8, "Al": 15.0}}, "ground_state": {"method": "r²SCAN", "program": "our DFT code", "energy_above_hull_meV_per_atom": 26, "magnetic_order": "none"}, "run_times": {"this_property": ["Our DFT code, r²SCAN single point with Bader charges (6 atoms, 972 k-points): 20 s on 4 vCPUs (AMD EPYC)."]}}